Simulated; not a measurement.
{"material": "amorphous Zr₆₇La₂₅Ta₈ oxide", "nominal_atomic_percent": {"La": 8.58, "O": 65.69, "Ta": 2.74, "Zr": 22.98}, "how_its_cells_were_made": "The learned potential PET-MAD-S 1.6 cooled 6 melts of about 100 atoms (starting temperature 3300 to 4400 K) at 73 to 96 K/ps, with its pressure corrected to DFT's, to 45% of their starting temperature, and then to 300 K in a few ps. VASP, in r²SCAN+rVV10 without spin, then relaxed each glass's atoms and volume at 0 K. Springs kept the hot anions from pairing. So fast a quench leaves more disorder than a real glass has, and the composition may really crystallise or unmix.", "cell": "Number 3 of 6. One cell's values scatter about the glass's.", "atoms_in_the_cell": {"La": 8, "O": 65, "Ta": 2, "Zr": 24}, "structure": {"method": "A learned potential's quench, last relaxed in r²SCAN+rVV10 by our DFT code.", "cubic_cell_side_angstrom": 11.114, "positions_angstrom": {"La": [[5.37, 2.15, 10.73], [10.64, 0.98, 2.0], [0.19, 5.17, 0.89], [2.82, 4.4, 8.95], [1.89, 0.75, 10.32], [9.31, 0.56, 9.41], [5.37, 9.4, 0.19], [4.89, 5.34, 1.05]], "O": [[5.82, 0.8, 1.64], [10.76, 2.3, 4.84], [4.76, 6.84, 6.79], [9.38, 5.59, 7.59], [7.88, 8.7, 5.88], [7.05, 6.36, 1.93], [1.59, 0.79, 5.99], [3.48, 6.83, 9.3], [5.0, 8.98, 4.5], [4.23, 0.88, 6.91], [6.4, 0.52, 4.21], [7.16, 6.3, 4.59], [8.61, 4.99, 10.25], [9.98, 2.85, 8.29], [2.39, 9.88, 8.81], [0.73, 3.3, 2.44], [5.17, 2.9, 5.24], [2.49, 8.09, 3.61], [10.1, 7.05, 5.58], [7.69, 2.57, 3.31], [0.4, 0.45, 8.32], [0.95, 5.92, 9.09], [3.23, 9.59, 6.38], [6.72, 9.23, 2.23], [5.27, 8.77, 8.91], [2.06, 2.56, 7.79], [9.55, 0.88, 6.52], [8.45, 1.11, 1.02], [9.18, 9.88, 7.81], [3.77, 1.17, 4.05], [9.32, 9.86, 2.02], [8.88, 8.48, 10.58], [6.15, 7.07, 10.7], [2.21, 3.35, 4.52], [0.51, 4.37, 6.4], [0.58, 8.66, 2.32], [9.27, 4.38, 1.74], [3.82, 4.32, 6.78], [3.06, 2.74, 10.54], [7.43, 7.34, 8.24], [4.47, 7.69, 1.87], [2.94, 9.04, 0.25], [1.79, 0.81, 1.63], [7.61, 2.54, 9.65], [4.52, 6.37, 4.26], [0.79, 7.67, 0.11], [5.14, 4.73, 9.72], [9.7, 6.97, 1.31], [4.3, 0.18, 9.99], [4.1, 3.09, 1.96], [0.68, 8.22, 7.86], [7.73, 2.84, 6.61], [6.0, 10.3, 6.89], [10.48, 2.45, 0.05], [1.64, 6.91, 5.74], [5.86, 4.42, 3.47], [7.14, 10.6, 9.68], [10.93, 10.47, 11.05], [9.21, 4.32, 4.59], [0.34, 5.94, 3.27], [6.67, 3.61, 1.1], [6.73, 5.2, 7.16], [8.94, 0.25, 4.05], [0.06, 9.54, 5.36], [2.49, 6.05, 1.22]], "Ta": [[10.26, 8.84, 0.78], [2.39, 7.89, 1.65]], "Zr": [[7.53, 11.07, 2.48], [3.53, 7.7, 5.44], [5.98, 7.64, 3.32], [2.51, 2.28, 2.75], [0.47, 7.71, 4.22], [5.36, 4.95, 5.58], [0.27, 4.2, 4.35], [4.89, 10.87, 5.22], [8.28, 3.9, 8.2], [0.16, 6.23, 7.22], [7.28, 9.34, 8.14], [8.55, 3.12, 0.32], [8.17, 6.72, 6.33], [4.31, 10.39, 8.2], [1.26, 10.2, 7.02], [3.27, 2.45, 6.05], [9.3, 10.15, 5.73], [7.83, 4.74, 3.12], [1.85, 7.9, 9.5], [8.72, 2.21, 5.06], [0.23, 2.13, 6.95], [8.1, 6.68, 0.07], [5.61, 2.35, 3.25], [5.5, 6.52, 8.72]]}}, "density": {"method": "The volume that VASP's r²SCAN+rVV10 gave after the learned potential's quench.", "known_error": "It was 4% from the measured density (root mean square) in 45 oxide glasses and dense films.", "g_per_cm3": 5.69}, "thermal_conductivity": {"method": "Calculated by the harmonic theory of Allen and Feldman, in r²SCAN+rVV10 without spin, by our plane-wave PAW DFT code. That relaxed the cell's atoms again at its volume, to 0.003 eV/Å, and found its force constants by perturbation theory, at 500 eV and Γ. They were interpolated to 4×4×4 wavevectors, with the long-ranged forces of the Born charges. A mode's diffusivity sums its couplings to the others by the heat flux, and we gave that sum's delta function a Gaussian's standard deviation of 1.1 meV, which is four spacings of the lower half of the modes. The modes have Bose–Einstein statistics, and the structure is frozen at every temperature. Anharmonicity, the long free paths of sound waves, any electrons' heat and a film's interfaces are left out.", "known_error": "It usually reads low, and it failed its check on films. For about 55 bulk oxide glasses at room temperature, it gave a median 0.8 of the measured value, and 0.65 to 1.1 for eight in ten. About a quarter of those were measured as diffusivities, which we multiplied by our own heat capacities. For 19 oxide and nitride films the median was 0.8 too, but that range was 0.5 to 1.6, and it predicted the changes between one laboratory's films no better than assuming none. In–Zn and In–Ga–Zn oxides read 0.45 to 0.75, and no oxide of Hf or Zr could be checked. Other temperatures are nearly unchecked, and the cold values can be much lower still, as Si₃N₄'s was at 100 K.", "at_300_k_w_per_m_k": 0.86, "along_x_y_and_z_at_300_k_w_per_m_k": [0.925, 0.85, 0.805], "by_temperature_w_per_m_k": {"100 K": 0.423, "150 K": 0.595, "200 K": 0.717, "250 K": 0.801, "300 K": 0.86, "400 K": 0.932, "500 K": 0.971, "600 K": 0.994}}, "dielectric_response": {"method": "Perturbation theory in r²SCAN+rVV10 by our DFT code, on a shifted 2×2×2 mesh, with the ions' part from the harmonic modes at Γ. One soft mode can dominate that part in a cell.", "known_error": "These weren't themselves checked against measurements. In 356 oxide cells both constants were a median 2% above those of a method in VASP, whose static constant erred by about 25% against measured oxides. That one was 1.6 to 1.8 times too high for five of nine films with much La or Zr, and only 0.4 to 0.6 of the four highest measured constants, those of Nb₂O₅, SrTa₂O₆, LaLuO₃ and a bismuth borate.", "electronic_dielectric_constant": 4.42, "static_dielectric_constant": 20.3, "mean_born_charges_e": {"La": 4.25, "O": -2.54, "Ta": 5.64, "Zr": 5.0}}, "run_times": ["r²SCAN+rVV10 relaxation, perturbation theory with a field and Allen–Feldman sums in our DFT code (99 atoms): 572 s on 16 vCPUs (AMD EPYC)."]}